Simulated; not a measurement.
{"formula": "UIrSi3", "space_group": "I4mm", "property": "optical response and colour of a metal", "method": {"name": "r²SCAN", "program": "dft", "known_error": "In our tests on 21 metals, its reflectance near 633 nm missed the measured one by 4 percentage points in the median, but by 19 to 28 in copper, TiN and AuAl₂, and in an earlier test by 38 in VN."}, "notes": ["The spectrum is that of independent particles, without local fields or spin–orbit coupling. The free electrons' damping isn't calculated, but taken as 0.1 eV. The transitions between bands are smeared by 0.1 eV, and their lifetimes, which would smooth peaks and dips, are left out.", "A reflectance is a flat surface's at normal incidence, and the colour is that of its mirror reflection in daylight. They and ε are means over polarisations. The film is free-standing and has that mean ε, and the sunlight is AM1.5G. The sphere is far smaller than the wavelength, and a value for a range is a mean over photon energy.", "These are the figures of the magnetic order that is given, and can change much with that order. The plasma energy and colour can be far off if the moments are false. Correlation, which makes the electrons of a narrow f band heavier, is left out, so the real plasma energies are probably lower. Its magnetic order, with its orbitals, has less symmetry than the structure, and so adds to any difference between polarisations. Domains, or warmth, would average that part out. r²SCAN misplaces the f levels of uranium, so the transitions from or to them are unreliable.", "The lowest plasmon is taken as the first energy at which ε₁ rises through zero with an ε₂ under 2, or under 5 if that zero is sharp. The strongest peak of energy loss can lie far higher. Over 8 eV ε₁ often grazes zero, so the plasmon can be many eV wide, and another zero could have counted. Its energy hasn't been tested against measurement.", "The remaining notes are on the crystal's structure and ground state.", "A partly filled 5f shell has several states in r²SCAN, and a calculation can end in one that is up to 0.1 eV per atom above the lowest, with another gap and another ranking of the magnetic orders. In our tests, r²SCAN's volumes for metals with moments on uranium ran from 4% too small to 7% too large.", "DFT can miss strong correlation in the 5f bands of uranium, so the real states at the Fermi level may be quite different.", "r²SCAN can give a metal moments that are too large, or that the real one lacks, and can choose the wrong order."], "caution": "The crystal's structure or ground state is in some doubt; see the notes after the results.", "structure": {"cell": {"a": 4.18, "c": 9.813}, "sites": [["U", "2a", 0, 0, 0], ["Ir", "2a", 0, 0, 0.3444], ["Si", "2a", 0, 0, 0.5837], ["Si", "4b", 0, 0.5, 0.2321]], "relaxed_in": "r²SCAN", "starting_structure": "a calculated one from the Materials Project"}, "values": {"unscreened_plasma_energy_of_free_electrons_eV": 2.23, "polarisation_of_plasmon_and_onset": "along c", "lowest_plasmon_eV": 17.64, "interband_onset_eV": null, "reflectance_percent": {"450 nm": 50, "550 nm": 50, "633 nm": 50, "650 nm": 51}, "permittivity_at_633_nm": {"ε1": 8.5, "ε2": 22}, "interband_ε2": {"0.5 eV": 62, "0.75 eV": 48, "1 eV": 27, "1.25 eV": 23, "1.5 eV": 21, "2 eV": 21, "3 eV": 19, "5 eV": 12}, "colour_CIELAB": {"L*": 76, "a*": 0, "b*": 0, "C*": 0}, "sunlight_absorbed_by_an_opaque_piece_percent": 47, "daylight_through_a_10_nm_film_percent": 21, "width_of_hyperbolic_range_eV": null, "absorption_of_a_small_sphere_in_water_um2_per_um3": {"400 to 700 nm": 10, "700 to 1350 nm": 4.8}, "mean_interband_ε2_from_800_to_2500_nm": 34}, "ground_state": {"method": "r²SCAN", "program": "dft", "energy_above_hull_meV_per_atom": 0, "magnetic_order": "antiferromagnetic"}, "notes_on_the_results": {"notes": ["The free electrons' plasma energy is 2.23 eV (2.1 across c and 2.4 along c). The plasmon is given for light polarised along c, where the crystal conducts best. That polarisation's ε₁ first rises through zero at 0.29 eV, but with an ε₂ of 64 that is too damped to count as a plasmon. The lowest zero that is sharp, or has little loss, is the plasmon at 17.64 eV.", "For light polarised along c, the ε₂ of the transitions between bands is already over 1 at 0.3 eV, the lowest energy that is looked at, so no onset is given. A clear window, in which it stays under 1 just above the plasmon, is looked for only where the plasmon lies under 5 eV.", "At 633 nm, depending on the polarisation, it reflects 53% across c and 45% along c, a contrast of 9 points by the unrounded values.", "The absorption of a small sphere of it in water has no strong, clear peak between 0.5 and 5 eV, but rises to 44 μm² per μm³ by 5 eV. The sphere's plasmon needs ε₁ near −3.5 and a small ε₂.", "From 3.97 eV to 4.90 eV, ε₁ is negative for one polarisation and positive for another, and that is the widest of several such stretches. But to count as hyperbolic it has to be larger in size than ε₂ in both, and no such range is 0.05 eV wide. Within that stretch it comes nearest at 4.44 eV, where ε is −1.6 + 13i across c and 3.1 + 14i along c.", "The order of its spins splits polarisations that the structure makes alike, so its contrast between polarisations and any hyperbolic range may owe something to that order, and aren't given as values.", "The remaining notes are on the crystal's structure and ground state.", "The ground state's moments on uranium are the spins alone, without the orbital moments that spin–orbit coupling brings. The real moments on uranium, and their order, may be quite different, and in many such metals they vanish.", "In its magnetic order, a distortion strains the crystal by up to 0.3% and shifts atoms by up to 0.02 Å, which is averaged out in the structure that is given.", "Spin–orbit coupling takes the ground state's density of states at the Fermi level from 0.36 to 0.44 per eV per atom."]}, "run_times": {"this_property": ["r²SCAN single point with independent-particle optics (10 atoms, 576 k-points, 85 empty bands, spin-polarised): 29 min on 16 vCPUs (AMD EPYC)."]}}